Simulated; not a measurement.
{"formula": "Au4Zn5", "space_group": "C2/m", "property": "Mössbauer parameters", "of": {"nucleus": "197Au"}, "method": {"name": "r²SCAN", "program": "dft", "known_error": "Those of linear gold(I) were 11 to 38% too small, and those of square-planar gold(III) up to 1.9 mm/s off, most of all where the measured one is near zero."}, "notes": ["Spin–orbit coupling is left out, which can move the gradients at and beside Au. In our tests it moved some heavy elements' by next to nothing, and Bi's in Bi₂Se₃ by over half.", "Where the asymmetry is near 1, the signs and Vzz's axis say little."], "caution": "Some of these results are doubtful; see the notes after them.", "structure": {"cell": {"a": 8.608, "b": 3.987, "c": 8.417, "beta": 104.58}, "sites": [["Au", "4i", 0.0298, 0, 0.3371], ["Au", "4i", 0.3411, 0, 0.1126], ["Zn", "2a", 0, 0, 0], ["Zn", "4i", 0.3205, 0, 0.779], ["Zn", "4i", 0.3436, 0, 0.4424]], "relaxed_in": "r²SCAN", "starting_structure": "a calculated one from the Alexandria database"}, "values": {"sites": {"Au1": {"isomer_shift_mm_per_s": null, "quadrupole_splitting_mm_per_s": -0.3, "Vzz_1e21_V_per_m2": -2.5, "asymmetry": 0.84, "Vzz_axis": "at 41° to its shortest bond (to Zn)"}, "Au2": {"isomer_shift_mm_per_s": null, "quadrupole_splitting_mm_per_s": 0.82, "Vzz_1e21_V_per_m2": 7.63, "asymmetry": 0.23, "Vzz_axis": "at 47° to its shortest bond (to Zn)"}}}, "ground_state": {"method": "r²SCAN", "program": "dft", "energy_above_hull_meV_per_atom": 27, "magnetic_order": "none"}, "notes_on_the_results": {"notes": ["The parameters are for atoms at rest. Velocities are for the γ ray of 77.3 keV. The splitting has the sign of eQVzz, for the ground level's tabulated quadrupole moment Q of +547 mb (Stone, IAEA, INDC(NDS)-0833, 2021). A site's number counts its element's sites in the structure's order.", "At Au1 the isomer shift comes out as +2.04 mm/s.", "At Au1, a coarser mesh of k-points changes the quadrupole splitting by 0.04 mm/s.", "At Au2 the isomer shift comes out as +1.71 mm/s.", "By Löwdin's projections in the DFT code, Au1's d orbitals hold 9.77 electrons, and dxy + dx²−y² − (dxz + dyz)/2 − dz² is 0.00, with z along the axis of Vzz; Au2's d orbitals hold 9.78 electrons, and dxy + dx²−y² − (dxz + dyz)/2 − dz² is −0.01, with z along the axis of Vzz. These counts move charge from anions to cations, so they compare only between sites with like neighbours, and to about 0.03 electron. A positive imbalance makes Vzz more positive, but uneven p orbitals, which aren't counted, often outweigh it.", "The isomer shift is against a source in Pt, from the density at the nucleus by a straight line that is fitted to the measured shifts of 12 sites. It misses those by nearly a fifth of their range, so the shift isn't given as a value.", "The remaining notes are on the crystal's structure and ground state.", "The crystal's relaxation began in space group P-1 with 9 atoms in the primitive cell, and ended within 0.03 Å of the higher symmetry of space group C2/m."]}, "run_times": {"this_property": ["r²SCAN single point with electric field gradients (9 atoms, 2,992 k-points): 87 s on 16 vCPUs (Intel Xeon).", "r²SCAN single point with electric field gradients on a coarser k-mesh as a check (9 atoms, 1,512 k-points): 58 s on 16 vCPUs (Intel Xeon).", "r²SCAN single point (9 atoms, 726 k-points): 33 s on 16 vCPUs (AMD EPYC).", "Together these used 47 vCPU-minutes."]}}